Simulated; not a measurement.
{"material": "amorphous TiO₂", "defect": "Nb in place of Ti", "method": "These results are calculated by density functional theory, in the hybrid HSE06 unless a key names another functional. The film is modelled by 6 periodic cells, with no surface, which were chosen from 8 for a low energy and a wide gap. First the learned potential PET-MAD-S 1.6 quenched them from the melt at about 50 K/ps, with springs to keep hot anions from pairing. r²SCAN then aged each by keeping whichever of over 100 local disturbances lowered it, and r²SCAN+rVV10 relaxed it to zero stress. Plain r²SCAN then relaxed its atoms once more. Each site is a random Ti atom of a cell. The film only relaxes about the defect, and isn't melted or annealed with it, so an impurity that was there during growth may be bonded otherwise. Our plane-wave PAW DFT code relaxed each charge at fixed volume and spin, first in r²SCAN (500 eV) from distorted starts and from the neighbouring charges' structures, and then in HSE06 (450 eV) from the best of those, at Γ. Spin–orbit coupling and zero-point motion are left out. Charged cells have Kumagai and Oba's correction, and vertical levels that of Gake et al., both in our own code, with the film's dielectric constants from perturbation theory in r²SCAN, at Γ in one to three of its cells. A carrier that is trapped away from the defect gets a point charge of its own, even in a neutral cell. Where such a neutral has one pair and no spin, the defect's point charge is shifted by the dipole of the ions' moves. With a distant carrier the correction is rough, and can be off by more than the error stated below.", "known_error": "In our tests, mostly on vacancies, H and main-group guests in oxides and nitrides, a site's thermodynamic level in HSE06 moved by 0.05 eV in VASP at the same structures (root mean square), by 0.2 in a cell four times as large, and by 0.2 with 60% more starts, which moved a mean of six sites by 0.1. Most hardly moved, and a few by 1 eV or more. Those starts moved HSE06's vertical levels by 0.4 eV, and formation energies in both HSE06 and r²SCAN by 0.2, apart from two sites in Si₃N₄. Where we compared them, HSE06's gaps of such cells lay from about 1.5 eV under measured ones (SiO₂ and AlN) to about 1 over (Nb₂O₅), so whether a level near an edge is in a real film's gap isn't settled.", "check_against_measurements": "In HSE06, eleven vertical levels in amorphous oxides were 0.9 eV from measured absorption, photoemission and detrapping energies (root mean square), which misses our bar of 0.6, though an absorption also has the attraction that these leave out. The error in a change was 1.2 eV, against 2.1 for predicting none. HSE06's thermodynamic levels in two silicate glasses failed against redox potentials in melts: under 80% of pairs were in order, and changes were worse than predicting none. A melt compensates each charge and these cells don't, and the errors follow the defect's charge, by about 1 eV for each unit.", "definitions": "A level is the Fermi level at which two relaxed charges are equal in energy, whatever barrier lies between them. A vertical level keeps the atoms of its first charge, and has no attraction between electron and hole. Each method's edges are its own highest filled and lowest empty levels of the same cell with nothing added. They can be tail states, and they and the film's own traps can lie on the miscoordinated atoms that a fast quench leaves. U is the level at which a charge gains an electron less that at which it loses one. It is given only at sites where every carrier is on or beside the defect, and the spin on the Nb changes in both steps with no bond between anions made or broken, so its mean needn't be the difference of the mean levels. A carrier counts as spread if under about half of it lies in a sphere of 15 atoms' volume. So small a cell can't hold a shallow, hydrogen-like state. A state with no unpaired electron is spin-restricted. Each method has its own state of each charge, which is the lowest that it found before any correction, except that one with a spread carrier has to be 0.7 eV lower to count, and one with a carrier trapped elsewhere 0.5 eV. Charges that weren't tried can be lower, as the film itself can trap further carriers. A bond is any contact within 0.45 Å of the covalent radii's sum that no third atom bridges at over 80°. But two cations, or two anions, that have two N or O neighbours in common count as bonded only if they share a filled orbital near the gap. Formation energies have the Fermi level at the method's own valence edge, and exchange atoms with bcc Nb and ω-Ti. They leave out what the glass itself gained, where undoing the defect shows a gain. If the Nb held all the change, its formal valence would be the charge plus 4.", "charges_tried": ["+1", "0", "−1"], "sites": 6, "levels": [{"charges": "+1/0", "above_valence_edge_in_hse06_ev": {"mean": 3.68, "standard_deviation": 0.2, "sites": 6}, "below_conduction_edge_in_hse06_ev": {"mean": 0.56, "standard_deviation": 0.19, "sites": 6}, "above_valence_edge_by_site_in_hse06_ev": [3.48, 3.62, 3.99, 3.7, 3.82, 3.47], "above_valence_edge_where_all_carriers_are_on_or_beside_the_defect_in_hse06_ev": {"mean": 3.83, "standard_deviation": 0.15, "sites": 3}, "above_valence_edge_in_r2scan_ev": {"mean": 2.88, "standard_deviation": 0.04, "sites": 6}, "notes_on_hse06": ["At 3 of the 6 sites a carrier lies mainly on the film's atoms beyond the defect's first neighbours at charge 0, in a trap that the film has anyway or that the defect made."]}, {"charges": "0/−1", "above_valence_edge_in_hse06_ev": {"mean": 3.45, "standard_deviation": 0.16, "sites": 6}, "below_conduction_edge_in_hse06_ev": {"mean": 0.79, "standard_deviation": 0.16, "sites": 6}, "above_valence_edge_by_site_in_hse06_ev": [3.61, 3.61, 3.29, 3.23, 3.44, 3.5], "above_valence_edge_in_r2scan_ev": {"mean": 2.93, "standard_deviation": 0.05, "sites": 5}, "notes_on_hse06": ["At 3 of the 6 sites a carrier lies mainly on the film's atoms beyond the defect's first neighbours at charge 0 and −1, in a trap that the film has anyway or that the defect made.", "At 3 of the 6 sites a carrier lies mainly on the film's atoms beyond the defect's first neighbours at charge −1, in a trap that the film has anyway or that the defect made."]}, {"charges": "+1/−1", "above_valence_edge_in_hse06_ev": {"mean": 3.56, "standard_deviation": 0.08, "sites": 6}, "below_conduction_edge_in_hse06_ev": {"mean": 0.68, "standard_deviation": 0.07, "sites": 6}, "above_valence_edge_by_site_in_hse06_ev": [3.55, 3.61, 3.64, 3.46, 3.63, 3.49], "above_valence_edge_in_r2scan_ev": {"mean": 2.91, "standard_deviation": 0.02, "sites": 5}, "notes_on_hse06": ["At all 6 sites a carrier lies mainly on the film's atoms beyond the defect's first neighbours at charge −1, in a trap that the film has anyway or that the defect made."]}], "vertical_levels": [{"from_charge": "0", "to_charge": "+1", "above_valence_edge_in_hse06_ev": {"mean": 2.8, "standard_deviation": 0.22, "sites": 3}, "below_conduction_edge_in_hse06_ev": {"mean": 1.44, "standard_deviation": 0.22, "sites": 3}, "above_valence_edge_by_site_in_hse06_ev": [null, null, 2.92, 2.55, 2.94, null], "notes_on_hse06": ["At 3 of the 6 sites there is no value, as a carrier lay away from the defect, the orbital nearest the gap wasn't the defect's, the changed state wasn't found on it, or a calculation failed. Any mean leaves such sites out."]}], "states_in_hse06": [{"charge": "+1", "sites_where_it_is_the_lowest_of_the_charges_tried_somewhere_in_the_gap": 6, "sites_by_unpaired_electrons": {"0": 6}, "bonds_of_the_added_Nb": {"O": {"mean_number": 5.7, "mean_length_angstrom": 1.99}}, "formation_energy_in_r2scan_ev": {"mean": -1.21, "standard_deviation": 0.23, "sites": 6}}, {"charge": "0", "sites_by_where_its_carriers_lie": {"some trapped elsewhere in the film": 3, "on or beside the defect": 3}, "sites_where_it_is_the_lowest_of_the_charges_tried_somewhere_in_the_gap": 2, "sites_by_unpaired_electrons": {"1": 6}, "sites_by_element_with_most_spin": {"Ti": 3, "Nb": 3}, "the_guests_spin_and_bonds_are_of": "the 3 of these sites with no carrier elsewhere", "spin_on_the_added_Nb_where_the_state_has_unpaired_electrons": {"mean": 0.68, "standard_deviation": 0.03, "sites": 3}, "bonds_of_the_added_Nb": {"O": {"mean_number": 5.7, "mean_length_angstrom": 2.06}}, "formation_energy_in_r2scan_ev": {"mean": 1.67, "standard_deviation": 0.24, "sites": 6}}, {"charge": "−1", "sites_by_where_its_carriers_lie": {"some trapped elsewhere in the film": 6}, "sites_where_it_is_the_lowest_of_the_charges_tried_somewhere_in_the_gap": 6, "sites_by_unpaired_electrons": {"2": 6}, "sites_by_element_with_most_spin": {"Ti": 6}, "spin_on_the_added_Nb_where_the_state_has_unpaired_electrons": {"mean": 0.01, "standard_deviation": 0.02, "sites": 6}, "bonds_of_the_added_Nb": {"O": {"mean_number": 5.7, "mean_length_angstrom": 1.99}}, "formation_energy_in_r2scan_ev": {"mean": 4.57, "standard_deviation": 0.24, "sites": 5}}], "film": {"cells": 6, "atoms_in_a_cell": {"O": 72, "Ti": 36}, "atoms_of_all_its_cells_by_number_of_bonds_in_r2scan": {"O": {"2": 92, "3": 292, "4": 48}, "Ti": {"4": 3, "5": 57, "6": 137, "7": 19}}, "density_in_r2scan_rvv10_g_per_cm3": 3.85, "static_dielectric_constant_in_r2scan": 33.0, "electronic_dielectric_constant_in_r2scan": 5.6, "gap_in_hse06_ev": 4.24, "gap_in_r2scan_ev": 2.98, "cells_found_to_trap_one_hole_stably_with_nothing_added_in_hse06": "6 of 6", "level_of_that_hole_above_valence_edge_in_hse06_ev": {"mean": 1.12, "standard_deviation": 0.08, "sites": 6}, "cells_found_to_trap_one_electron_stably_with_nothing_added_in_hse06": "6 of 6", "level_of_that_electron_above_valence_edge_in_hse06_ev": {"mean": 3.54, "standard_deviation": 0.08, "sites": 6}}, "run_times": ["a batch of r²SCAN relaxations in our DFT code, 71 runs (108 atoms): 12 to 724 s each on 16 vCPUs (AMD EPYC, Intel Xeon).", "a batch of HSE06 relaxations in our DFT code, 40 runs (108 atoms): 38 to 1,321 s each on 16 vCPUs (AMD EPYC, Intel Xeon).", "a batch of HSE06 single points in our DFT code, 3 runs (108 atoms): 34 to 45 s each on 16 vCPUs (AMD EPYC).", "a further r²SCAN relaxation in our DFT code, 2 runs (108 atoms): 66 to 80 s each on 16 vCPUs (Intel Xeon).", "a further HSE06 relaxation in our DFT code (108 atoms): 228 s on 16 vCPUs (Intel Xeon)."]}